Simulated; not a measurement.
{"series": "Decomposition of M(hfac)(CO)2 in the gas", "what_changes": "the metal M", "about": "These values are gathered from the members' own records, and the series may have further members that aren't given here. A pair of members is compared in the methods that have both. The methods disagree on it if two put it in opposite orders, each by more than any stated margin, and it's otherwise too close to tell if one is within that margin. Signs are counted likewise. A percentage is null where the mean size is within the margin. Agreement between methods doesn't show that they're right.", "quantities": [{"quantity": "log10 of the forward rate per second of the first step of decomposition, or of a ceiling on it, at 300 °C", "methods_and_checks": ["Single points in Gaussian bases in the DFT code, on PBE0-D3(BJ) structures, for the single steps that a search with the learned potential OrbMol-v2 found likeliest. Saddles have transition-state theory's rates, and bonds that break without one a ceiling, from rejoining at every collision. The rates are for 10 Pa of the vapour in 100 Pa of N2, and are forward ones alone, so less is lost where the products rejoin. Surfaces, chains and routes of several steps aren't counted, and can be far faster. Against 5 measured rates of silanes' and aluminium alkyls' eliminations at high pressure, the rates were off by a mean factor of 18.1 in ωB97M-V, 19.8 in PBE0-D3(BJ) and 86.0 in r²SCAN-D4. As free-energy barriers, in ωB97M-V, 8 differences between them of over 0.2 eV (0.68 on average) were 29% off, and 100% had the right sign. So ωB97M-V missed our pass mark (tenfold, with differences under 50% off and 85% right in sign). No transition metal's rate was checked, nor the slowing at low pressure."], "members": [{"member": "Rh(hfac)(CO)2", "note": "In ωB97M-V at 300 °C the fastest is Rh(hfac)(CO)2 → Rh(hfac)(CO) + CO, which has only a ceiling. It's for single molecules, with no oligomer counted.", "ωB97M-V": 0.2, "PBE0-D3(BJ)": -2.2, "r²SCAN-D4": -3.6, "ωB97M(2)": -2.1, "CCSD(T)": -1.6}, {"member": "Ir(hfac)(CO)2", "note": "In ωB97M-V at 300 °C the fastest is Ir(hfac)(CO)2 → Ir(hfac)(CO) + CO, which has only a ceiling. It's for single molecules, with no oligomer counted. Its own record has doubts.", "ωB97M-V": -6.6, "PBE0-D3(BJ)": -9.0, "r²SCAN-D4": -7.7, "ωB97M(2)": -8.2, "CCSD(T)": -7.5}], "agreement": {"margin": 0.5, "all methods": {"on_each_member's_sign": {"agree": 1, "disagree": 0, "too_close_to_tell": 1}, "on_each_pair's_order": {"agree": 1, "disagree": 0}}, "PBE0-D3(BJ) against ωB97M-V": {"on_each_member's_sign": {"agree": 1, "disagree": 0, "too_close_to_tell": 1}, "on_each_pair's_order": {"agree": 1, "disagree": 0}, "mean_difference": -2.4, "mean_absolute_difference_as_percent_of_the_mean_size": 70.6, "mean_absolute_difference_in_changes_between_members_as_percent_of_their_mean_size": 0.0}, "r²SCAN-D4 against ωB97M-V": {"on_each_member's_sign": {"agree": 1, "disagree": 0, "too_close_to_tell": 1}, "on_each_pair's_order": {"agree": 1, "disagree": 0}, "mean_difference": -2.45, "mean_absolute_difference_as_percent_of_the_mean_size": 72.1, "mean_absolute_difference_in_changes_between_members_as_percent_of_their_mean_size": 39.7}, "ωB97M(2) against ωB97M-V": {"on_each_member's_sign": {"agree": 1, "disagree": 0, "too_close_to_tell": 1}, "on_each_pair's_order": {"agree": 1, "disagree": 0}, "mean_difference": -1.95, "mean_absolute_difference_as_percent_of_the_mean_size": 57.4, "mean_absolute_difference_in_changes_between_members_as_percent_of_their_mean_size": 10.3}, "CCSD(T) against ωB97M-V": {"on_each_member's_sign": {"agree": 1, "disagree": 0, "too_close_to_tell": 1}, "on_each_pair's_order": {"agree": 1, "disagree": 0}, "mean_difference": -1.35, "mean_absolute_difference_as_percent_of_the_mean_size": 39.7, "mean_absolute_difference_in_changes_between_members_as_percent_of_their_mean_size": 13.2}}}]}